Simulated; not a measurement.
{"series": "Exchange of hydroxide, oxide or water for L, with a charge of 0, to give Pt(IV) with 1 × L, at a net charge of 0", "what_changes": "the ligand L", "about": "These values are gathered from the members' own records, and the series may have further members that aren't given here. A pair of members is compared in the methods that have both. The methods disagree on it if two put it in opposite orders, each by more than any stated margin, and it's otherwise too close to tell if one is within that margin. Signs are counted likewise. A percentage is null where the mean size is within the margin. Agreement between methods doesn't show that they're right.", "quantities": [{"quantity": "log₁₀ K of exchange, with 12 outer waters", "methods_and_checks": ["Single points in def2-TZVPD and SMD water, with any CCSD(T) in a local approximation (DLPNO) and near its basis limit, on B3LYP-D4's structures and vibrations of the lowest forms that a learned potential proposed, at 25 °C. Any CCSD(T) has ωB97M-V's outer waters. All methods share their arrangements, which scatter by about 6 kJ/mol a solute, so small differences between members may be chance. We found too few measured constants of this sort to check it. As a rough guide, this is the check of our binding constants. Against 553 binding constants that were measured, or follow from measured constants, ωB97M-V's values with 12 outer waters were 2.5 powers of ten off on average (50% of their mean size), with a mean error of +1.8."], "members": [{"member": "1,2,4-triazole, as C₂H₃N₃", "note": "[Pt(OH)₄(H₂O)₂] + C₂H₃N₃ ⇌ [Pt(C₂H₃N₃)(OH)₄(H₂O)] + H₂O.", "ωB97M-V": 9.1, "PBE0-D3(BJ)": 8.2, "r²SCAN-D4": 8.2, "CCSD(T)": 10.2}, {"member": "5-aminotetrazolate, as CH₃N₅", "note": "[Pt(OH)₄(H₂O)₂] + CH₃N₅ ⇌ [Pt(CH₃N₅)(OH)₄(H₂O)] + H₂O.", "ωB97M-V": 7.0, "PBE0-D3(BJ)": 6.9, "r²SCAN-D4": 6.4, "CCSD(T)": 7.5}, {"member": "acetate, as C₂H₄O₂", "note": "[Pt(OH)₄(H₂O)₂] + C₂H₄O₂ ⇌ [Pt(C₂H₃O₂)(OH)₃(H₂O)₂] + H₂O.", "ωB97M-V": 5.2, "PBE0-D3(BJ)": 5.6, "r²SCAN-D4": 5.3, "CCSD(T)": 5.1}, {"member": "acetylacetonate, as C₅H₈O₂", "note": "[Pt(OH)₄(H₂O)₂] + C₅H₈O₂ ⇌ [Pt(C₅H₇O₂)(OH)₃(H₂O)₂] + H₂O.", "ωB97M-V": 8.8, "PBE0-D3(BJ)": 8.8, "r²SCAN-D4": 7.5, "CCSD(T)": 9.5}, {"member": "ammonia, as NH₃", "note": "[Pt(OH)₄(H₂O)₂] + NH₃ ⇌ [Pt(NH₃)(OH)₄(H₂O)] + H₂O.", "ωB97M-V": 12.7, "PBE0-D3(BJ)": 13.1, "r²SCAN-D4": 11.6, "CCSD(T)": 13.6}, {"member": "benzotriazole, as C₆H₅N₃", "note": "[Pt(OH)₄(H₂O)₂] + C₆H₅N₃ ⇌ [Pt(C₆H₅N₃)(OH)₄(H₂O)] + H₂O.", "ωB97M-V": 7.4, "PBE0-D3(BJ)": 7.4, "r²SCAN-D4": 7.3}, {"member": "ethanolamine, as C₂H₇NO", "note": "[Pt(OH)₄(H₂O)₂] + C₂H₇NO ⇌ [Pt(C₂H₆NO)(OH)₃(H₂O)] + 2 H₂O.", "ωB97M-V": 13.5, "PBE0-D3(BJ)": 14.4, "r²SCAN-D4": 12.8, "CCSD(T)": 15.4}, {"member": "ethylenediamine, as C₂H₈N₂", "note": "[Pt(OH)₄(H₂O)₂] + C₂H₈N₂ ⇌ [Pt(C₂H₈N₂)(OH)₄] + 2 H₂O. Its record lists a doubt.", "ωB97M-V": 26.7, "PBE0-D3(BJ)": 27.2, "r²SCAN-D4": 25.0, "CCSD(T)": 29.5}, {"member": "glycinate, as C₂H₅NO₂", "note": "[Pt(OH)₄(H₂O)₂] + C₂H₅NO₂ ⇌ [Pt(C₂H₄NO₂)(OH)₃(H₂O)] + 2 H₂O.", "ωB97M-V": 11.8, "PBE0-D3(BJ)": 12.0, "r²SCAN-D4": 10.0, "CCSD(T)": 13.4}, {"member": "imidazole, as C₃H₄N₂", "note": "[Pt(OH)₄(H₂O)₂] + C₃H₄N₂ ⇌ [Pt(C₃H₄N₂)(OH)₄(H₂O)] + H₂O.", "ωB97M-V": 10.6, "PBE0-D3(BJ)": 10.7, "r²SCAN-D4": 9.6, "CCSD(T)": 11.6}, {"member": "malonate, as C₃H₄O₄", "note": "[Pt(OH)₄(H₂O)₂] + C₃H₄O₄ ⇌ [Pt(C₃H₂O₄)(OH)₂(H₂O)₂] + 2 H₂O.", "ωB97M-V": 9.2, "PBE0-D3(BJ)": 9.6, "r²SCAN-D4": 8.8, "CCSD(T)": 10.1}, {"member": "oxalate, as C₂H₂O₄", "note": "[Pt(OH)₄(H₂O)₂] + C₂H₂O₄ ⇌ [Pt(C₂O₄)(OH)₂(H₂O)₂] + 2 H₂O.", "ωB97M-V": 7.2, "PBE0-D3(BJ)": 8.5, "r²SCAN-D4": 7.1, "CCSD(T)": 8.7}, {"member": "pyrazole, as C₃H₄N₂", "note": "[Pt(OH)₄(H₂O)₂] + C₃H₄N₂ ⇌ [Pt(C₃H₄N₂)(OH)₄(H₂O)] + H₂O.", "ωB97M-V": 8.4, "PBE0-D3(BJ)": 8.3, "r²SCAN-D4": 7.8, "CCSD(T)": 9.4}], "agreement": {"margin": 0.5, "all methods": {"on_each_member's_sign": {"agree": 13, "disagree": 0}, "on_each_pair's_order": {"agree": 63, "disagree": 1, "too_close_to_tell": 14}}, "PBE0-D3(BJ) against ωB97M-V": {"on_each_member's_sign": {"agree": 13, "disagree": 0}, "on_each_pair's_order": {"agree": 67, "disagree": 0, "too_close_to_tell": 11}, "mean_difference": 0.238, "mean_absolute_difference_as_percent_of_the_mean_size": 3.9, "mean_absolute_difference_in_changes_between_members_as_percent_of_their_mean_size": 11.4}, "r²SCAN-D4 against ωB97M-V": {"on_each_member's_sign": {"agree": 13, "disagree": 0}, "on_each_pair's_order": {"agree": 66, "disagree": 0, "too_close_to_tell": 12}, "mean_difference": -0.785, "mean_absolute_difference_as_percent_of_the_mean_size": 7.6, "mean_absolute_difference_in_changes_between_members_as_percent_of_their_mean_size": 13.6}, "CCSD(T) against ωB97M-V": {"on_each_member's_sign": {"agree": 12, "disagree": 0}, "on_each_pair's_order": {"agree": 60, "disagree": 0, "too_close_to_tell": 6}, "mean_difference": 1.15, "mean_absolute_difference_as_percent_of_the_mean_size": 10.8, "mean_absolute_difference_in_changes_between_members_as_percent_of_their_mean_size": 15.3}}}, {"quantity": "log₁₀ K of exchange, with no outer waters", "methods_and_checks": ["Single points in def2-TZVPD and SMD water, with any CCSD(T) in a local approximation (DLPNO) and near its basis limit, on B3LYP-D4's structures and vibrations of the lowest forms that a learned potential proposed, at 25 °C. Each species' form was chosen by ωB97M-V, allowing for outer waters, and so needn't be its lowest without them, or in another method. We found too few measured constants of this sort to check it. As a rough guide, this is the check of our binding constants. Against 553 binding constants that were measured, or follow from measured constants, ωB97M-V's values with no outer waters were 9.3 powers of ten off on average (185% of their mean size), with a mean error of +9.3."], "members": [{"member": "1,2,4-triazole, as C₂H₃N₃", "note": "[Pt(OH)₄(H₂O)₂] + C₂H₃N₃ ⇌ [Pt(C₂H₃N₃)(OH)₄(H₂O)] + H₂O.", "ωB97M-V": 7.5, "PBE0-D3(BJ)": 8.3, "r²SCAN-D4": 7.8, "LC-ωPBE-D3(BJ)": 8.9, "CCSD(T)": 8.6}, {"member": "5-aminotetrazolate, as CH₃N₅", "note": "[Pt(OH)₄(H₂O)₂] + CH₃N₅ ⇌ [Pt(CH₃N₅)(OH)₄(H₂O)] + H₂O.", "ωB97M-V": 8.1, "PBE0-D3(BJ)": 9.2, "r²SCAN-D4": 8.5, "LC-ωPBE-D3(BJ)": 9.6, "CCSD(T)": 8.6}, {"member": "acetate, as C₂H₄O₂", "note": "[Pt(OH)₄(H₂O)₂] + C₂H₄O₂ ⇌ [Pt(C₂H₃O₂)(OH)₃(H₂O)₂] + H₂O.", "ωB97M-V": 6.1, "PBE0-D3(BJ)": 7.1, "r²SCAN-D4": 7.4, "LC-ωPBE-D3(BJ)": 6.5, "CCSD(T)": 6.0}, {"member": "acetylacetonate, as C₅H₈O₂", "note": "[Pt(OH)₄(H₂O)₂] + C₅H₈O₂ ⇌ [Pt(C₅H₇O₂)(OH)₃(H₂O)₂] + H₂O.", "ωB97M-V": 8.4, "PBE0-D3(BJ)": 8.5, "r²SCAN-D4": 7.8, "LC-ωPBE-D3(BJ)": 8.0, "CCSD(T)": 9.2}, {"member": "ammonia, as NH₃", "note": "[Pt(OH)₄(H₂O)₂] + NH₃ ⇌ [Pt(NH₃)(OH)₄(H₂O)] + H₂O.", "ωB97M-V": 12.9, "PBE0-D3(BJ)": 13.9, "r²SCAN-D4": 12.9, "LC-ωPBE-D3(BJ)": 14.2, "CCSD(T)": 13.9}, {"member": "benzotriazole, as C₆H₅N₃", "note": "[Pt(OH)₄(H₂O)₂] + C₆H₅N₃ ⇌ [Pt(C₆H₅N₃)(OH)₄(H₂O)] + H₂O.", "ωB97M-V": 6.7, "PBE0-D3(BJ)": 7.4, "r²SCAN-D4": 7.2, "LC-ωPBE-D3(BJ)": 8.0}, {"member": "ethanolamine, as C₂H₇NO", "note": "[Pt(OH)₄(H₂O)₂] + C₂H₇NO ⇌ [Pt(C₂H₆NO)(OH)₃(H₂O)] + 2 H₂O.", "ωB97M-V": 16.2, "PBE0-D3(BJ)": 17.1, "r²SCAN-D4": 16.6, "LC-ωPBE-D3(BJ)": 17.8, "CCSD(T)": 18.2}, {"member": "ethylenediamine, as C₂H₈N₂", "note": "[Pt(OH)₄(H₂O)₂] + C₂H₈N₂ ⇌ [Pt(C₂H₈N₂)(OH)₄] + 2 H₂O. Its record lists a doubt.", "ωB97M-V": 29.4, "PBE0-D3(BJ)": 30.8, "r²SCAN-D4": 29.2, "LC-ωPBE-D3(BJ)": 32.2, "CCSD(T)": 32.2}, {"member": "glycinate, as C₂H₅NO₂", "note": "[Pt(OH)₄(H₂O)₂] + C₂H₅NO₂ ⇌ [Pt(C₂H₄NO₂)(OH)₃(H₂O)] + 2 H₂O.", "ωB97M-V": 16.8, "PBE0-D3(BJ)": 17.5, "r²SCAN-D4": 16.2, "LC-ωPBE-D3(BJ)": 18.0, "CCSD(T)": 18.4}, {"member": "imidazole, as C₃H₄N₂", "note": "[Pt(OH)₄(H₂O)₂] + C₃H₄N₂ ⇌ [Pt(C₃H₄N₂)(OH)₄(H₂O)] + H₂O.", "ωB97M-V": 11.6, "PBE0-D3(BJ)": 12.1, "r²SCAN-D4": 11.5, "LC-ωPBE-D3(BJ)": 13.2, "CCSD(T)": 12.6}, {"member": "malonate, as C₃H₄O₄", "note": "[Pt(OH)₄(H₂O)₂] + C₃H₄O₄ ⇌ [Pt(C₃H₂O₄)(OH)₂(H₂O)₂] + 2 H₂O.", "ωB97M-V": 9.4, "PBE0-D3(BJ)": 10.4, "r²SCAN-D4": 10.6, "LC-ωPBE-D3(BJ)": 10.5, "CCSD(T)": 10.3}, {"member": "oxalate, as C₂H₂O₄", "note": "[Pt(OH)₄(H₂O)₂] + C₂H₂O₄ ⇌ [Pt(C₂O₄)(OH)₂(H₂O)₂] + 2 H₂O.", "ωB97M-V": 13.2, "PBE0-D3(BJ)": 13.9, "r²SCAN-D4": 14.0, "LC-ωPBE-D3(BJ)": 14.2, "CCSD(T)": 14.6}, {"member": "pyrazole, as C₃H₄N₂", "note": "[Pt(OH)₄(H₂O)₂] + C₃H₄N₂ ⇌ [Pt(C₃H₄N₂)(OH)₄(H₂O)] + H₂O.", "ωB97M-V": 9.6, "PBE0-D3(BJ)": 10.5, "r²SCAN-D4": 9.9, "LC-ωPBE-D3(BJ)": 11.1, "CCSD(T)": 10.6}], "agreement": {"margin": 0.5, "all methods": {"on_each_member's_sign": {"agree": 13, "disagree": 0}, "on_each_pair's_order": {"agree": 68, "disagree": 3, "too_close_to_tell": 7}}, "PBE0-D3(BJ) against ωB97M-V": {"on_each_member's_sign": {"agree": 13, "disagree": 0}, "on_each_pair's_order": {"agree": 72, "disagree": 0, "too_close_to_tell": 6}, "mean_difference": 0.831, "mean_absolute_difference_as_percent_of_the_mean_size": 6.9, "mean_absolute_difference_in_changes_between_members_as_percent_of_their_mean_size": 5.4}, "r²SCAN-D4 against ωB97M-V": {"on_each_member's_sign": {"agree": 13, "disagree": 0}, "on_each_pair's_order": {"agree": 70, "disagree": 0, "too_close_to_tell": 8}, "mean_difference": 0.285, "mean_absolute_difference_as_percent_of_the_mean_size": 4.3, "mean_absolute_difference_in_changes_between_members_as_percent_of_their_mean_size": 10.8}, "LC-ωPBE-D3(BJ) against ωB97M-V": {"on_each_member's_sign": {"agree": 13, "disagree": 0}, "on_each_pair's_order": {"agree": 72, "disagree": 1, "too_close_to_tell": 5}, "mean_difference": 1.25, "mean_absolute_difference_as_percent_of_the_mean_size": 11.0, "mean_absolute_difference_in_changes_between_members_as_percent_of_their_mean_size": 11.7}, "CCSD(T) against ωB97M-V": {"on_each_member's_sign": {"agree": 12, "disagree": 0}, "on_each_pair's_order": {"agree": 61, "disagree": 0, "too_close_to_tell": 5}, "mean_difference": 1.17, "mean_absolute_difference_as_percent_of_the_mean_size": 9.5, "mean_absolute_difference_in_changes_between_members_as_percent_of_their_mean_size": 12.4}}}, {"quantity": "the product's shortest bond from the centre to that ligand, in Å", "methods_and_checks": ["B3LYP-D4 in C-PCM water, with no outer waters. Each species' form was chosen by ωB97M-V, allowing for outer waters, and so needn't be its lowest without them, or in another method."], "members": [{"member": "1,2,4-triazole, as C₂H₃N₃", "note": "In [Pt(C₂H₃N₃)(OH)₄(H₂O)].", "B3LYP-D4": 2.044}, {"member": "5-aminotetrazolate, as CH₃N₅", "note": "In [Pt(CH₃N₅)(OH)₄(H₂O)].", "B3LYP-D4": 2.057}, {"member": "acetate, as C₂H₄O₂", "note": "In [Pt(C₂H₃O₂)(OH)₃(H₂O)₂].", "B3LYP-D4": 2.065}, {"member": "acetylacetonate, as C₅H₈O₂", "note": "In [Pt(C₅H₇O₂)(OH)₃(H₂O)₂].", "B3LYP-D4": 2.072}, {"member": "ammonia, as NH₃", "note": "In [Pt(NH₃)(OH)₄(H₂O)].", "B3LYP-D4": 2.071}, {"member": "benzotriazole, as C₆H₅N₃", "note": "In [Pt(C₆H₅N₃)(OH)₄(H₂O)].", "B3LYP-D4": 2.053}, {"member": "ethanolamine, as C₂H₇NO", "note": "In [Pt(C₂H₆NO)(OH)₃(H₂O)].", "B3LYP-D4": 1.973}, {"member": "ethylenediamine, as C₂H₈N₂", "note": "In [Pt(C₂H₈N₂)(OH)₄].", "B3LYP-D4": 2.074}, {"member": "glycinate, as C₂H₅NO₂", "note": "In [Pt(C₂H₄NO₂)(OH)₃(H₂O)].", "B3LYP-D4": 2.048}, {"member": "imidazole, as C₃H₄N₂", "note": "In [Pt(C₃H₄N₂)(OH)₄(H₂O)].", "B3LYP-D4": 2.043}, {"member": "malonate, as C₃H₄O₄", "note": "In [Pt(C₃H₂O₄)(OH)₂(H₂O)₂].", "B3LYP-D4": 1.976}, {"member": "oxalate, as C₂H₂O₄", "note": "In [Pt(C₂O₄)(OH)₂(H₂O)₂].", "B3LYP-D4": 1.982}, {"member": "pyrazole, as C₃H₄N₂", "note": "In [Pt(C₃H₄N₂)(OH)₄(H₂O)].", "B3LYP-D4": 2.045}]}]}